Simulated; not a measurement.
{"formula": "BaAlGeH", "space_group": "P3m1", "property": "Pockels effect", "method": {"name": "r²SCAN perturbation theory for χ⁽²⁾, the Raman tensors, the Born charges and the vibrations at Γ, in a clamped cell at 0 K and at low optical frequency", "program": "The DFT code, with our own scripts for combining those by Veithen, Gonze and Ghosez's formula", "known_error": "In our tests on three crystals whose gaps in r²SCAN are under 1.5 eV, CdSe's r was 0.9 times the measured one, GaAs's 1.4 times, and CuCl's had the wrong sign."}, "notes": ["r is in Voigt's notation, with x along a and z along c. Symmetry gives the entries that aren't listed, and all change sign in the inverted crystal.", "Each largest value is over all polarisations of the light and directions of the field. The field's sense, which isn't given, is the one that makes r positive, and its parts' signs follow that.", "A field E changes the refractive index n by −n³rE/2."], "structure": {"cell": {"a": 4.345, "c": 5.264}, "sites": [["Ba", "1a", 0, 0, 0], ["Al", "1b", "1/3", "2/3", 0.4603], ["Ge", "1c", "2/3", "1/3", 0.5478], ["H", "1b", "1/3", "2/3", 0.1334]], "relaxed_in": "r²SCAN", "starting_structure": "a measured one, of the deuterated compound, from the Crystallography Open Database"}, "values": {"largest_r_pm_per_V": 7.37, "largest_n3r_pm_per_V": 245, "largest_n3r_over_the_permittivity_along_the_field_pm_per_V": 13.8, "of_the_largest_r": {"light_polarised": "along c", "field": "along c", "electrons_part_pm_per_V": 10.3, "ions_part_pm_per_V": -2.97, "clamped_permittivity_along_the_field": 17.8, "vibrations_that_give_most": [{"frequency_cm-1": 108, "part_pm_per_V": -2.47, "kinetic_energy": "64% on Ge and 36% on Ba"}]}, "r_pm_per_V": {"r33": -7.37, "r51": -0.5, "r22": 0.44, "r13": -0.22}, "electrons_parts_pm_per_V": {"r33": -10.3, "r51": -1.61, "r22": -0.38, "r13": -1.25}, "ions_parts_pm_per_V": {"r33": 2.97, "r51": 1.11, "r22": 0.83, "r13": 1.03}, "refractive_indices_for_light_polarised": {"across c": 3.651, "along c": 3.218}}, "ground_state": {"method": "r²SCAN", "program": "dft", "energy_above_hull_meV_per_atom": 0, "magnetic_order": "none"}, "notes_on_the_results": {"notes": ["The electrons' response keeps r²SCAN's own gap, which is about 1.1 eV on its k-mesh, though a mesh can miss the band edges. The cell is clamped, as above its acoustic resonances, so the part that a piezoelectric strain adds is left out.", "The product n³r is largest for about the same light and field as r.", "The ratio of n³r to the clamped permittivity along the field is largest for about the same light and field as r.", "The remaining notes are on the crystal's structure and ground state.", "At its size, the gap in r²SCAN is typically 20 to 40% too narrow, by our tests, and can be under half the real one."]}, "run_times": {"this_property": ["r²SCAN DFPT Raman tensors and χ⁽²⁾ with their ground state (4 atoms, 180 k-points, 1,440-point k-mesh for the density and further k-points of its own for the field's response): 3.6 min on 16 vCPUs (AMD EPYC).", "r²SCAN DFPT Γ-point phonons, permittivity and Born charges with their ground state (4 atoms, 288 k-points, 972-point k-mesh for the density and further k-points of its own for the field's response): 36 s on 16 vCPUs (Intel Xeon).", "Together these used 67 vCPU-minutes."]}}